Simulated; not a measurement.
{"material": "amorphous SiO₂/largely crystalline HfO₂ with an oxide layer of 50% Dy and 50% La", "family": "dipole layers between amorphous silica and largely crystalline hafnia", "design": {"dopant": "La", "codopant": "Dy", "share": 50}, "added_cations_1e14_per_cm2": {"Dy": 3.63, "La": 3.63}, "method": "Learned potentials made this structure. NEP89 quenched the two films, and PET-MAD relaxed them, and then, with every mass set to 25 u, melted the middle of the stack at 5000 K, held it at 3200 K for 4.5 ps, cooled it to 1400 K in 9 ps and then to 100 K, and relaxed it. r²SCAN in our DFT code at 500 eV (PAW, Γ point, dipole correction) then relaxed it for up to 12 steps, towards 0.12 eV/Å. Atoms tagged 0 stayed where the potentials put them, and those tagged 2 moved as one body. The undoped stacks' and crystalline oxides' values were calculated beforehand in our DFT code, with the same PAW files. A threshold shift is the vacuum step of a blank, which is the same stack with a layer of HfO₂, less this stack's. The learned potential is poor for open 4f shells, so it melted Y in place of Dy, and only the DFT relaxation tells the two apart. There Dy is trivalent, with its 4f electrons held in the core, so their levels are left out of the gap.", "check_against_measurements": "This method missed its check: for six elements, differences between mean shifts were 0.32 V off, where 0.25 was allowed and predicting no change gives 0.44. That supports a large change's direction, and not its size. The other quantities are unchecked. Measured with Dy alone, in other stacks: about −0.25 V from a 1 nm cap, of which an unknown share reached the interface (Van Elshocht et al., Journal of Vacuum Science and Technology B 27, 209, 2009).", "limits": "There is no silicon channel, gate metal or fixed charge, and the layer was put at the interface by hand. The potentials have no explicit long-range electrostatics. PET-MAD's energies favour large dipoles more than r²SCAN's do, so it probably exaggerates differences between layers. The slab's free faces can set its gap. The melt's height is fixed by an assumed volume for each oxide, which the added thickness mostly repeats.", "note": "This is one small glass. Its step scatters from glass to glass by 0.6 to 1.2 V, depending on the layer, so only the mean of many is a prediction. A state's shares are as our DFT code divides it among the atoms, and another division would give other shares.", "caution": "Some of these results are doubtful; see the notes after them.", "zero_of_the_shifts": "The blank only adds HfO₂ to HfO₂, which should shift nothing, yet its vacuum step lies 0.26 ± 0.05 V from that of the stack with no layer, for an unknown cause. So the zero of these shifts is unsure by about that much, and those from the blank were mostly more negative than the measured ones.", "threshold_shift_of_all_cells_V": {"mean": -0.479, "standard_error": 0.073, "cells": 128, "mean_from_the_stack_with_no_layer": -0.215}, "r2SCAN": {"vacuum_step_hafnia_less_silica_eV": -0.622, "slab_gap_eV": 4.444, "highest_filled_state_shares": {"Si": 0.0, "O": 0.95, "Hf": 0.04, "Dy": 0.0, "La": 0.0}, "lowest_empty_state_shares": {"Si": 0.05, "O": 0.46, "Hf": 0.05, "Dy": 0.09, "La": 0.34}, "threshold_shift_V": -0.905, "largest_force_left_eV_per_angstrom": 0.717, "dopants": {"Dy": {"effective_coordination_number": 4.86, "oxygen_bond_angstrom": 2.246, "share_of_its_oxygens_on_Si": 0.4, "share_of_its_oxygens_on_Hf": 0.53}, "La": {"effective_coordination_number": 4.7, "oxygen_bond_angstrom": 2.43, "share_of_its_oxygens_on_Si": 0.17, "share_of_its_oxygens_on_Hf": 0.78}}, "Si_O_Si_bridges": 44, "oxygens_on_one_Si": 8, "O_O_bonds": 0}, "structure_from_the_learned_potentials": {"cell_angstrom": [10.5, 10.5, 30.0], "elements": "Si Si O O Si O Si O Si Si O O O O O O Si O O Si O O Si O O O O O Si O O O O Si O O Si Si O O Si O Si Si O O Si Si O O O O O O Si O O O O O O O Si O O Si O Si Si O O Si O O O Hf Hf O Hf Hf O Hf Hf O O O O O O Hf O O O O O O O O O Hf Hf O O O Hf Hf O O O Hf O O O O Hf O Hf O O Hf Hf O Hf Hf Hf Hf O O O O O Hf O Hf O O O O O Hf O O O Hf O Dy Dy O O O La O O La O La Dy O O O Dy O O La", "tags": "10101111000111100010000110110000000110011110001110101001110001100001000111221222111212212211122122212112111212222121112212112121112222112121112211111111111111111111", "positions_angstrom": [[8.632, 2.72, 11.521], [3.743, 7.962, 6.439], [8.186, 6.475, 12.889], [6.683, 7.696, 8.334], [1.635, 7.287, 13.87], [1.299, 7.989, 9.689], [9.27, 7.644, 12.418], [2.724, 5.634, 9.548], [7.82, 4.75, 7.492], [2.595, 2.684, 7.768], [5.491, 1.182, 6.605], [5.922, 7.41, 13.432], [5.886, 5.0, 12.62], [5.046, 6.292, 15.982], [6.814, 4.337, 15.35], [7.615, 5.301, 9.01], [2.109, 6.927, 8.748], [10.08, 1.79, 8.605], [6.362, 6.768, 10.792], [6.416, 6.373, 9.218], [4.412, 10.348, 8.567], [3.906, 3.559, 8.088], [4.159, 0.345, 7.031], [6.785, 9.856, 10.312], [5.402, 10.486, 13.276], [9.396, 4.462, 7.329], [7.211, 3.382, 10.979], [4.564, 0.73, 10.896], [6.806, 7.455, 6.722], [1.114, 6.364, 7.616], [6.284, 1.548, 9.102], [2.072, 2.208, 9.205], [2.573, 7.153, 5.587], [4.028, 4.717, 9.208], [5.128, 5.672, 8.556], [9.94, 3.109, 10.624], [10.206, 8.329, 9.796], [6.64, 1.864, 7.536], [7.368, 5.939, 6.467], [5.129, 2.61, 12.637], [1.553, 1.7, 12.812], [4.881, 9.586, 15.919], [8.232, 10.08, 11.099], [9.496, 8.738, 6.794], [3.752, 9.564, 6.139], [1.523, 3.654, 7.095], [4.591, 1.062, 12.468], [0.549, 2.062, 9.933], [4.583, 4.108, 10.613], [0.493, 5.216, 5.399], [2.877, 7.074, 12.805], [6.892, 3.44, 7.259], [8.773, 3.223, 13.025], [9.544, 8.254, 8.355], [1.056, 6.641, 6.024], [9.644, 7.26, 10.882], [9.628, 9.783, 10.275], [0.97, 1.239, 11.311], [3.296, 7.754, 8.003], [2.926, 1.389, 6.878], [8.011, 1.134, 7.139], [0.87, 1.202, 14.188], [5.791, 3.698, 11.63], [10.473, 7.84, 5.842], [5.292, 7.533, 6.106], [9.605, 1.288, 7.111], [10.063, 10.273, 6.729], [5.532, 0.262, 9.708], [0.107, 3.94, 6.391], [7.954, 8.522, 6.252], [10.096, 2.412, 6.002], [6.603, 6.461, 12.363], [2.66, 0.831, 19.837], [7.785, 1.212, 15.439], [1.841, 4.076, 22.784], [8.56, 0.575, 24.166], [8.269, 3.051, 14.921], [4.559, 7.581, 22.59], [3.314, 0.577, 24.175], [5.975, 2.326, 23.065], [5.531, 7.542, 18.689], [1.555, 9.608, 19.23], [1.414, 2.258, 19.118], [9.811, 4.079, 22.58], [8.309, 2.562, 20.102], [9.81, 0.578, 22.584], [4.61, 2.33, 24.542], [8.341, 8.173, 19.576], [4.56, 0.581, 22.588], [0.727, 5.827, 23.066], [0.596, 5.744, 20.986], [9.777, 3.657, 15.858], [5.468, 4.476, 18.428], [9.809, 7.578, 22.581], [1.84, 7.579, 22.786], [0.359, 4.094, 18.812], [9.858, 2.33, 24.54], [7.418, 9.328, 24.59], [7.417, 5.823, 24.595], [6.238, 0.435, 16.755], [5.975, 9.327, 23.068], [0.532, 2.488, 20.949], [2.361, 5.772, 17.436], [2.167, 2.327, 24.601], [7.253, 6.518, 19.042], [4.728, 4.2, 20.26], [2.892, 3.679, 19.606], [2.168, 9.328, 24.6], [5.781, 9.396, 20.978], [3.312, 7.577, 24.177], [7.089, 0.577, 22.774], [4.56, 4.085, 22.59], [1.84, 0.577, 22.787], [3.385, 8.928, 19.81], [0.727, 2.327, 23.069], [5.375, 2.321, 20.823], [5.118, 4.219, 16.43], [0.943, 7.528, 19.06], [9.859, 9.323, 24.54], [8.564, 7.574, 24.167], [9.585, 3.917, 20.498], [7.416, 2.325, 24.589], [4.596, 0.483, 20.315], [4.713, 7.64, 20.506], [0.726, 9.326, 23.069], [9.947, 7.441, 20.474], [7.09, 4.077, 22.775], [5.178, 2.101, 16.363], [8.673, 5.704, 20.241], [7.913, 6.124, 17.331], [7.086, 7.575, 22.782], [3.312, 4.077, 24.176], [9.858, 5.824, 24.537], [8.563, 4.074, 24.165], [3.472, 6.043, 20.292], [0.309, 9.277, 20.902], [4.609, 5.828, 24.552], [3.444, 3.932, 15.287], [2.166, 5.828, 24.596], [1.818, 5.528, 19.323], [0.174, 0.589, 18.769], [5.946, 5.869, 20.866], [4.611, 9.33, 24.546], [5.972, 5.825, 23.073], [2.116, 9.728, 17.307], [1.28, 4.308, 16.186], [7.194, 6.764, 15.469], [8.33, 1.12, 11.528], [5.344, 0.42, 18.544], [8.389, 9.03, 12.353], [2.906, 0.943, 15.81], [3.06, 0.927, 13.034], [8.235, 8.634, 15.598], [8.605, 0.354, 20.007], [2.29, 8.408, 14.862], [3.64, 7.799, 17.155], [3.19, 4.809, 13.332], [7.961, 0.094, 17.791], [0.118, 7.735, 13.314], [1.872, 2.379, 17.14], [4.329, 8.734, 13.85], [1.487, 5.789, 14.487], [1.907, 3.273, 12.732], [9.504, 10.199, 16.136]]}, "structure_after_r2SCAN": {"cell_angstrom": [10.5, 10.5, 30.0], "elements": "Si Si O O Si O Si O Si Si O O O O O O Si O O Si O O Si O O O O O Si O O O O Si O O Si Si O O Si O Si Si O O Si Si O O O O O O Si O O O O O O O Si O O Si O Si Si O O Si O O O Hf Hf O Hf Hf O Hf Hf O O O O O O Hf O O O O O O O O O Hf Hf O O O Hf Hf O O O Hf O O O O Hf O Hf O O Hf Hf O Hf Hf Hf Hf O O O O O Hf O Hf O O O O O Hf O O O Hf O Dy Dy O O O La O O La O La Dy O O O Dy O O La", "tags": "10101111000111100010000110110000000110011110001110101001110001100001000111221222111212212211122122212112111212222121112212112121112222112121112211111111111111111111", "positions_angstrom": [[8.557, 2.71, 11.512], [3.743, 7.962, 6.439], [7.988, 6.476, 12.869], [6.683, 7.696, 8.334], [1.378, 7.347, 13.834], [1.264, 7.935, 9.719], [9.062, 7.612, 12.354], [2.727, 5.636, 9.535], [7.82, 4.75, 7.492], [2.595, 2.684, 7.768], [5.491, 1.182, 6.605], [5.615, 7.296, 13.396], [5.776, 4.954, 12.566], [4.352, 6.156, 15.614], [6.166, 4.052, 15.108], [7.615, 5.301, 9.01], [2.109, 6.927, 8.748], [10.08, 1.79, 8.605], [6.259, 6.802, 10.767], [6.416, 6.373, 9.218], [4.412, 10.348, 8.567], [3.906, 3.559, 8.088], [4.159, 0.345, 7.031], [6.781, 9.819, 10.215], [5.32, 10.355, 13.307], [9.396, 4.462, 7.329], [7.198, 3.437, 10.94], [4.558, 0.64, 10.932], [6.806, 7.455, 6.722], [1.114, 6.364, 7.616], [6.284, 1.548, 9.102], [2.072, 2.208, 9.205], [2.573, 7.153, 5.587], [4.028, 4.717, 9.208], [5.128, 5.672, 8.556], [9.888, 3.129, 10.643], [10.174, 8.285, 9.81], [6.64, 1.864, 7.536], [7.368, 5.939, 6.467], [5.295, 2.467, 12.614], [1.749, 2.079, 12.784], [4.271, 9.552, 15.971], [8.194, 10.064, 11.033], [9.496, 8.738, 6.794], [3.752, 9.564, 6.139], [1.523, 3.654, 7.095], [4.584, 0.994, 12.512], [0.543, 2.12, 9.952], [4.614, 4.0, 10.526], [0.493, 5.216, 5.399], [2.675, 7.145, 12.854], [6.892, 3.44, 7.259], [8.56, 3.03, 13.076], [9.544, 8.254, 8.355], [1.056, 6.641, 6.024], [9.496, 7.226, 10.837], [9.649, 9.749, 10.315], [1.047, 1.454, 11.392], [3.296, 7.754, 8.003], [2.926, 1.389, 6.878], [8.011, 1.134, 7.139], [0.915, 1.952, 14.186], [5.75, 3.633, 11.601], [10.473, 7.84, 5.842], [5.292, 7.533, 6.106], [9.605, 1.288, 7.111], [10.063, 10.273, 6.729], [5.521, 0.261, 9.709], [0.107, 3.94, 6.391], [7.954, 8.522, 6.252], [10.096, 2.412, 6.002], [6.425, 6.438, 12.324], [1.572, 0.605, 19.788], [7.266, 1.092, 15.652], [0.655, 3.833, 22.785], [7.375, 0.332, 24.167], [7.727, 2.868, 14.867], [3.374, 7.338, 22.592], [2.128, 0.334, 24.177], [4.789, 2.084, 23.066], [4.359, 7.248, 18.679], [0.469, 9.341, 19.22], [0.324, 2.049, 19.078], [8.626, 3.836, 22.581], [7.159, 2.313, 20.065], [8.625, 0.335, 22.585], [3.424, 2.087, 24.543], [7.14, 7.773, 19.484], [3.374, 0.338, 22.589], [-0.458, 5.584, 23.067], [-0.571, 5.51, 20.977], [9.08, 3.811, 15.777], [4.438, 4.282, 18.623], [8.623, 7.335, 22.582], [0.654, 7.336, 22.787], [-0.771, 3.846, 18.867], [8.672, 2.087, 24.541], [6.232, 9.085, 24.591], [6.232, 5.58, 24.596], [5.522, 0.329, 16.94], [4.789, 9.084, 23.069], [-0.638, 2.162, 20.932], [1.345, 5.596, 17.43], [0.982, 2.084, 24.602], [6.005, 6.093, 19.066], [3.523, 3.962, 20.352], [1.741, 3.462, 19.617], [0.983, 9.085, 24.601], [4.628, 9.147, 20.982], [2.127, 7.334, 24.178], [5.904, 0.334, 22.775], [3.374, 3.842, 22.591], [0.654, 0.334, 22.788], [2.284, 8.716, 19.804], [-0.458, 2.084, 23.07], [4.209, 2.084, 20.854], [4.7, 4.108, 16.608], [-0.254, 7.284, 19.045], [8.674, 9.08, 24.541], [7.378, 7.331, 24.168], [8.465, 3.641, 20.496], [6.231, 2.082, 24.59], [3.486, 0.243, 20.3], [3.548, 7.4, 20.503], [-0.459, 9.083, 23.07], [8.745, 7.169, 20.45], [5.904, 3.834, 22.776], [4.647, 2.07, 16.567], [7.509, 5.392, 20.21], [6.314, 5.405, 17.275], [5.901, 7.332, 22.783], [2.127, 3.834, 24.178], [8.673, 5.582, 24.538], [7.377, 3.832, 24.166], [2.283, 5.814, 20.337], [-0.872, 9.031, 20.874], [3.424, 5.585, 24.553], [2.988, 3.832, 15.548], [0.981, 5.585, 24.598], [0.661, 5.32, 19.273], [-0.864, 0.35, 18.729], [4.791, 5.654, 20.896], [3.426, 9.087, 24.547], [4.787, 5.582, 23.074], [1.001, 9.379, 17.285], [0.71, 4.118, 15.905], [6.636, 6.403, 15.376], [8.28, 1.109, 11.402], [4.316, 0.254, 18.547], [8.233, 9.023, 12.3], [2.33, 0.957, 15.946], [3.048, 1.016, 13.102], [7.716, 8.138, 15.891], [7.647, 0.151, 20.199], [1.916, 8.572, 14.776], [2.666, 7.571, 16.987], [3.288, 5.102, 13.775], [7.088, -0.202, 17.976], [-0.118, 7.72, 13.262], [0.925, 2.202, 17.125], [4.082, 8.743, 13.927], [1.298, 5.913, 14.603], [2.352, 3.554, 12.567], [8.782, 9.921, 16.426]]}, "notes_on_the_results": {"known_limit": "Where our DFT code holds a lanthanide's 4f shell in the core, it uses pslibrary's PAW files with an added f projector. That projector was set by agreement with VASP, so a repeat in VASP isn't wholly independent. "}, "run_times": ["melt and quench of 2 cells with the learned potential PET-MAD, 64 runs (164 atoms): 2,774 to 5,912 s each on 4 vCPUs (AMD EPYC, Intel Xeon).", "r²SCAN relaxation in our DFT code, 128 runs (164 atoms): 111 to 2,070 s each on 16 vCPUs (AMD EPYC, Intel Xeon).", "HSE06 single point in our DFT code, 4 runs (164 atoms): 469 to 1,177 s each on 16 vCPUs (AMD EPYC, Intel Xeon)."]}